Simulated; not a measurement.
{"formula": "Na2PdNpO6", "space_group": "R-3", "property": "refractive index and optical absorption", "method": {"name": "r²SCAN by independent particles, moved to HSE06's gap, without excitons, local fields, phonons or spin–orbit coupling", "program": "dft", "known_error": "We have no test on magnets, and in our tests on 54 other crystals with direct gaps over 1.2 eV, it missed the refractive index measured below the gap by 3% on average."}, "notes": ["Spin–orbit coupling, which is left out, splits a partly filled f shell, and may change the gap and this spectrum markedly.", "The onsets share the error of HSE06's gap. We have no test on such magnets, and in our tests on four magnetic dioxides of actinides HSE06 missed the measured gap by 0.3 eV on average.", "The remaining notes are on the crystal's structure and ground state.", "A partly filled 5f shell has several states in r²SCAN, and a calculation can end in one that is up to 0.1 eV per atom above the lowest, with another gap and another ranking of the magnetic orders.", "The ground state's moments on neptunium are the spins alone, without the orbital moments that spin–orbit coupling brings. The real moments on neptunium, and their order, may be quite different, or they may vanish.", "r²SCAN puts the filled 5f levels of neptunium too high and the empty ones too low, so the real gap may be much wider than r²SCAN's, as it was by 1.5 to 2 eV in our tests of three dioxides.", "r²SCAN can choose the wrong magnetic order, or give one to a crystal that really has none."], "caution": "Some of these results are doubtful; see the notes after them.", "values": {"refractive_index_at_long_wavelengths": 2.59, "electronic_permittivity": 6.71, "refractive_index_at_589_nm": 2.84, "refractive_index_at_589_nm_by_polarisation": {"across c": 2.86, "along c": 2.79}, "birefringence_at_long_wavelengths": 0.048, "birefringence_at_589_nm": 0.072, "abbe_number": null, "onset_of_direct_absorption_at_1_per_μm_eV": 2.83, "onset_above_band_gap_eV": 0.2, "onset_of_direct_absorption_at_10_per_μm_eV": 3.17, "direct_absorption_at_589_nm_per_μm": 0, "efficiency_of_an_ideal_solar_cell_0.5_μm_thick_by_direct_absorption_percent": 6.5}, "structure": {"cell": {"a": 5.57, "c": 13.642}, "sites": [["Na", "6c", 0, 0, 0.25], ["Pd", "3a", 0, 0, 0], ["Np", "3b", 0, 0, 0.5], ["O", "18f", 0.0042, 0.4247, 0.7486]], "relaxed_in": "r²SCAN", "starting_structure": "a calculated one from the Alexandria database"}, "ground_state": {"method": "r²SCAN", "program": "dft", "energy_above_hull_meV_per_atom": 45, "magnetic_order": "antiferromagnetic"}, "notes_on_the_results": {"notes": ["Every transition is moved up by 1.32 eV, which makes the least direct gap 2.63 eV, as in HSE06. That is also its band gap.", "The transition across r²SCAN's least direct gap is forbidden or nearly so: its Kane energy 2|p|²/m is under 0.01 eV. The first transition at that point whose mean Kane energy is 1 eV or more lies 1.65 eV higher.", "Some polarisation reaches 1 per μm at 2.80 eV, and at 2.91 eV all of them do, a spread of 0.11 eV. By axis, it is first reached at 2.81 eV across c and 2.91 eV along c.", "Up to 10 eV, the mean ε₂, smoothed by 0.1 eV, has peaks of 12 at 4.1 eV and 8.6 at 5.5 eV.", "The mean index rises by 0.2600 from 656 to 486 nm, for an Abbe number of 7.1, which doesn't count, since the crystal absorbs at or near those wavelengths.", "Sunlight (AM1.5G) offers 4.7 mA/cm² above the band gap of 2.63 eV, of which a film 500 nm thick on a mirror, with no reflection at its front, absorbs 3.1. With only the radiative loss of a perfect absorber with that gap, a film's efficiency would be 6.5%. That is as uncertain as the absorption near the edge.", "The shift exceeds the gap that it corrects, so the strength of the absorption near the edge is uncertain. Where that absorption is strong, the index is uncertain too, even at long wavelengths. In a magnet one shift for all transitions is crude, and those within an ion's own shell, which colour many such crystals, are missing. With Np, spin–orbit coupling could lower the edge by anything from almost nothing to about 1.2 eV, and no value from this spectrum is corrected for that. If p, d or f levels of Np form a band edge, spin–orbit coupling mixes them, which can brighten a weak or forbidden transition, though not one that parity forbids, and can shrink the spread between polarisations. r²SCAN misplaces the f levels of Np, so the transitions from or to them are unreliable.", "The order of its spins splits polarisations that the given structure makes alike, so the spread of the onsets is unsure, and the birefringence may owe something to that order."]}, "run_times": {"this_property": ["HSE06 single point with band energies, 2 runs (20 atoms, 32 k-points, bands at 4 k-points, spin-polarised): 4.0 to 6.8 min each on 16 vCPUs.", "PBEsol+U single point, 2 runs (20 atoms, 12 k-points, spin-polarised): 27 to 28 s each on 4 vCPUs (Intel Xeon).", "PBEsol+U search for the lowest filling of the orbitals (20 atoms, 12 k-points, spin-polarised, light settings): 19 s on 4 vCPUs (Intel Xeon).", "r²SCAN single point with independent-particle optics, 2 runs (20 atoms, 200 k-points, spin-polarised): 2.4 min (1 k-point for the optics, 60 empty bands) and 25 min (90 empty bands, k·p interpolation between the k-points) on 16 vCPUs (Intel Xeon).", "Together these used 10 vCPU-hours."]}}